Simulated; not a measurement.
{"formula": "K4OI2", "space_group": "I4/mmm", "property": "refractive index and optical absorption", "method": {"name": "r²SCAN+rVV10 by independent particles, moved to HSE06's gap, without excitons, local fields, phonons or spin–orbit coupling", "program": "dft", "known_error": "In our tests on 54 crystals with direct gaps over 1.2 eV, it missed the refractive index measured below the gap by 3% on average, while Abbe numbers were about a quarter too high, and absorption near the edge was often only half the measured."}, "notes": ["If p, d or f levels of I form a band edge, spin–orbit coupling mixes them, which can brighten a weak or forbidden transition, though not one that parity forbids, and can shrink the spread between polarisations.", "The onsets share the error of HSE06's gap. In our tests on 150 semiconductors to which it gave 1 to 4 eV, HSE06 missed the measured gap by 0.3 eV on average, and was up to about 1 eV too narrow in ionic ones.", "The remaining notes are on the crystal's structure and ground state.", "The gap in r²SCAN+rVV10 is typically 20 to 30% too narrow, by our tests."], "structure": {"cell": {"a": 5.215, "c": 17.321}, "sites": [["K", "4c", 0, 0.5, 0], ["K", "4e", 0, 0, 0.1478], ["O", "2a", 0, 0, 0], ["I", "4e", 0, 0, 0.3527]], "relaxed_in": "r²SCAN+rVV10", "starting_structure": "a calculated one from the Materials Project"}, "values": {"refractive_index_at_long_wavelengths": 1.7, "electronic_permittivity": 2.9, "refractive_index_at_589_nm": 1.75, "refractive_index_at_589_nm_by_polarisation": {"across c": 1.74, "along c": 1.76}, "birefringence_at_long_wavelengths": 0.014, "birefringence_at_589_nm": 0.015, "abbe_number": null, "onset_of_direct_absorption_at_1_per_μm_eV": 2.92, "onset_above_band_gap_eV": 0.39, "onset_of_direct_absorption_at_10_per_μm_eV": 5.35, "direct_absorption_at_589_nm_per_μm": 0, "efficiency_of_an_ideal_solar_cell_0.5_μm_thick_by_direct_absorption_percent": 6.8}, "ground_state": {"method": "r²SCAN+rVV10", "program": "dft", "energy_above_hull_meV_per_atom": 0, "magnetic_order": "none"}, "notes_on_the_results": {"notes": ["Every transition is moved up by 0.80 eV, which makes the least direct gap 2.53 eV, as in HSE06. That is also its band gap.", "The transition across r²SCAN+rVV10's least direct gap, at Γ, is weak: its Kane energy 2|p|²/m is 0.35 eV, as a mean over polarisations (0.53 across c and 0.00 along c). That is summed over the 2 transitions within about 0.03 eV of the lowest. No transition at that point up to 3.0 eV higher has a mean Kane energy of 1 eV.", "Direct absorption that is under 1 per μm, but can still matter in a thick piece, begins at the least direct gap of 2.53 eV.", "Some polarisation reaches 1 per μm at 2.70 eV, and at 2.95 eV all of them do, a spread of 0.25 eV. By axis, it is first reached at 2.70 eV across c and 2.95 eV along c.", "Up to 10 eV, the mean ε₂, smoothed by 0.1 eV, has a peak of 6.4 at 7.7 eV.", "The mean index rises by 0.0544 from 656 to 486 nm, for an Abbe number of 13.8, which doesn't count, since the crystal absorbs at or near those wavelengths.", "Sunlight (AM1.5G) offers 5.8 mA/cm² above the band gap of 2.53 eV, of which a film 500 nm thick on a mirror, with no reflection at its front, absorbs 3.3. With only the radiative loss of a perfect absorber with that gap, a film's efficiency would be 6.8%."]}, "run_times": {"this_property": ["HSE06 single point with band energies (7 atoms, 75 k-points, bands at 2 k-points): 12 s on 16 vCPUs (Intel Xeon).", "r²SCAN+rVV10 single point with independent-particle optics (7 atoms, 64 k-points, 79 bands, k·p interpolation between the k-points): 23 s on 4 vCPUs (AMD EPYC).", "r²SCAN+rVV10 single point with independent-particle optics (7 atoms, 64 k-points, 1 k-point for the optics, 15 empty bands): 14 s on 4 vCPUs (AMD EPYC).", "Together these used 5.7 vCPU-minutes."]}}